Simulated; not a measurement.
{"formula": "InSn2Se4", "space_group": "I-42d", "property": "plasma frequency and Fermi velocity", "method": {"name": "r²SCAN+rVV10", "program": "The DFT code and BoltzTraP2 26.3.1", "known_error": "In our tests on 28 metals, its plasma frequencies missed the measured ones by 13% in the median and were mostly too high, most of all in the magnets Fe and FeSn, at 1.7 and 2.6 times the measured."}, "notes": ["BoltzTraP2 interpolated the bands from 349 irreducible k-points. The sums over the Fermi surface are at 300 K, without spin–orbit coupling. The plasma frequency is Drude's, unscreened. All electrons are taken to have one mean free path λ, which isn't calculated. Correlations that make electrons heavier are left out."], "values": {"plasma_frequency_eV": 2.67, "rms_fermi_velocity_1e5_m_per_s": 5.59, "resistivity_times_mean_free_path_1e-16_ohm_m2": 40.3, "lowest_plasma_frequency_eV": 2.26, "highest_plasma_frequency_eV": 2.86, "resistivity_times_mean_free_path_along_best_axis_1e-16_ohm_m2": 36.7, "resistivity_times_mean_free_path_along_worst_axis_1e-16_ohm_m2": 50.4}, "structure": {"cell": {"a": 9.883, "c": 8.018}, "sites": [["In", "4a", 0, 0, 0], ["Sn", "8d", 0.2725, 0.25, 0.125], ["Se", "16e", 0.0356, 0.2469, 0.8804]], "relaxed_in": "r²SCAN+rVV10", "starting_structure": "a calculated one from the Alexandria database"}, "ground_state": {"method": "r²SCAN+rVV10", "program": "dft", "energy_above_hull_meV_per_atom": 71, "magnetic_order": "none"}, "notes_on_the_results": {"notes": ["The plasma frequency is 2.86 eV in the ab plane and 2.26 along c, with a root mean square of 2.67. On their own k-mesh, these sums have 0.24 states per eV and atom at the Fermi level.", "The resistivity times λ is 36.7 × 10⁻¹⁶ Ω m² in the ab plane and 50.4 along c, with a harmonic mean of 40.3."]}, "run_times": {"this_property": ["r²SCAN+rVV10 single point with band energies, 7 runs (14 atoms, 5×5×5 k-mesh): from 12 s (bands at 27 k-points) to 78 s (bands at 320 k-points) on 16 vCPUs (AMD EPYC), summing to 5.5 min.", "BoltzTraP2, band interpolation and Boltzmann transport, 4 runs (14 atoms, 3 bands): from 4 s (27 irreducible k-points) to 4 s (349 irreducible k-points) on 4 vCPUs (AMD EPYC), summing to 16 s.", "Together these used 89 vCPU-minutes."]}}